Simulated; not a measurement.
{"property": "charge levels of a point defect", "host": "bixbyite Y₂O₃", "formula": "Y2O3", "space_group": "Ia-3", "defect": "Zn on a site of Y", "symbol": "Zn_Y", "method": "The defects' values and the gaps are calculated by DFT, and not measured. The main ones are the hybrid HSE06's, with PBE0's and r²SCAN's beside them where those were obtained. The program is the DFT code, a plane-wave PAW code, at 420 eV, with one mean-value k-point in each supercell. In every functional the cell is held at r²SCAN's lattice, and the host's sites and the distances between them are r²SCAN's. At each charge r²SCAN relaxed many starts in the small cell (sites, bonds made or broken, spins and random moves), and the best of those in the main cell. HSE06 then relaxed the best few at the charges that might be stable, with further starts where a carrier might settle on one atom. PBE0, whose gap is wider, relaxed HSE06's lowest states again. Charged cells have Kumagai and Oba's correction (Phys. Rev. B 89, 195205), by our own code, with the static permittivity. Band edges are the perfect crystal's in the same functional, a hybrid's from a coarse mesh plus r²SCAN's change to a fine one, and they aren't shifted to the measured gap. As a check of the size, r²SCAN's lowest structures were relaxed again in the large cell. There is no spin–orbit coupling, dispersion term or vibrational energy. Each run's spin is collinear and fixed. Open shells with no net spin were tried only on dangling bonds in a covalent crystal, or where some moments had turned over by themselves. Holes on separate anions were mostly tried only with parallel spins, so their net spin is undecided.", "known_error": "Against 60 measured levels of pairs, most of them in Si and none a deep one in an oxide, this method's HSE06 missed by 0.09 eV on average and by at most 0.42, so close levels or spins may be in the wrong order, and 14 of the 60 came out metastable or at or beyond a band's edge. Against 18 measured binding energies HSE06 missed by 0.21 eV on average and by at most 0.74, nearly always binding too strongly. Other functionals' values weren't checked against measurements. Levels in wide-gap oxides and nitrides are probably less sure, since they move with the share of exact exchange. The large cell moved about 95% of r²SCAN's levels and bindings by 0.09 eV or less, though it tends to move a layered host's further. Searching 61 defects again, with three times the random moves, found a lower state in HSE06 for 5 of them, by 0.2 to 0.5 eV, and at 7 of 183 stable charges.", "definitions": "Each charge has the lowest sites, shape and spin that were found for it, so a level may join states on unlike sites. Levels are thermodynamic. Stable charges, structures and unlabelled values are HSE06's. A level at or just beyond an edge is of a localised state, and may lie inside the real gap, above all where HSE06's is too narrow. Another functional's values are for the same charges, from its own valence band, and may lie outside its own gap. They're left out where no such state was obtained in it, or its lowest isn't counted. A state isn't counted if a carrier has over 30% of its weight spread on the far half of the atoms, so shallow, hydrogen-like levels are missing, and such a donor or acceptor shows as charged across the gap. Nor is one in which the host breaks down at an extreme charge, by joining its anions with more holes than the parts bring or by further atoms leaving their sites, though most that have a milder charge's shape do count, as do most pairs with v_O at +2. Such states weren't searched in full. A state's energy is its cell's less the perfect cell's, with its electrons exchanged at the valence band's top and no reservoir for its atoms. Its nearest atoms are in Å from its middle. An atom's moment is the spin in its share of the cell, which can be a neighbour's dangling bond's. A small v is a vacancy.", "notes_with_values_in_HSE06_unless_they_name_another_method": ["Some of these results are doubtful; see the notes after them."], "band_gap_eV": {"HSE06": 5.66, "PBE0": 6.38, "r2SCAN": 4.68}, "stable_charges_in_HSE06": [2, 1, 0, -1, -3], "charge_transition_levels": [{"transition": "(+2/+1)", "above_valence_band_eV": {"HSE06": 0.21, "PBE0": 0.59}, "below_conduction_band_in_HSE06_eV": 5.45}, {"transition": "(+1/0)", "above_valence_band_eV": {"HSE06": 0.82, "PBE0": 1.2, "r2SCAN": 0.18, "r2SCAN_in_the_large_cell": 0.17}, "below_conduction_band_in_HSE06_eV": 4.84}, {"transition": "(0/-1)", "above_valence_band_eV": {"HSE06": 1.07, "PBE0": 1.46, "r2SCAN": 0.45, "r2SCAN_in_the_large_cell": 0.46}, "below_conduction_band_in_HSE06_eV": 4.59}, {"transition": "(-1/-3)", "above_valence_band_eV": {"HSE06": 5.34, "PBE0": 5.73, "r2SCAN": 4.6, "r2SCAN_in_the_large_cell": 4.6}, "below_conduction_band_in_HSE06_eV": 0.32}], "levels_of_metastable_charges_between": [{"transition": "(-1/-2)", "above_valence_band_eV": {"HSE06": 5.55, "PBE0": 5.94, "r2SCAN": 4.8, "r2SCAN_in_the_large_cell": 4.81}, "below_conduction_band_in_HSE06_eV": 0.11}, {"transition": "(-2/-3)", "above_valence_band_eV": {"HSE06": 5.13, "PBE0": 5.53, "r2SCAN": 4.39, "r2SCAN_in_the_large_cell": 4.38}, "below_conduction_band_in_HSE06_eV": 0.52}], "states": [{"method": "HSE06", "charge": 2, "stable_for_fermi_levels_eV": [0.0, 0.21], "net_spin_μB": 3, "structure": "One Zn lies 0.77 Å from a 6-fold site of Y, with 3 O at 1.94 Å. Its largest moments, in μB, are 0.84 on O, 0.84 on O and 0.84 on O.", "energy_eV": {"HSE06": 539.72}, "of_which_Kumagai_Oba_correction_eV": 0.291, "nearest_atoms": ["Zn 0.00 0.00 0.00", "O -1.43 0.93 0.91", "O 0.93 0.91 -1.43", "O 0.91 -1.43 0.93", "O -1.90 0.69 -2.09", "O 0.69 -2.09 -1.90", "O -2.09 -1.90 0.69"], "next_state_found": {"method": "HSE06", "higher_by_eV": {"HSE06": 0.0}, "net_spin_μB": 1, "structure": "One Zn lies 0.77 Å from a 6-fold site of Y, with 3 O at 1.94 Å. Its largest moments, in μB, are 0.84 on O, 0.84 on O and -0.84 on O. With opposed moments it may be a broken-symmetry stand-in, in which case the true spin state and the gaps to other spins may differ."}}, {"method": "HSE06", "charge": 1, "stable_for_fermi_levels_eV": [0.21, 0.82], "net_spin_μB": 2, "structure": "One Zn lies on a 6-fold site of Y, with 4 O at 2.00 to 2.17 Å. Its largest moments, in μB, are 0.83 on O and 0.83 on O.", "energy_eV": {"HSE06": 539.929}, "of_which_Kumagai_Oba_correction_eV": 0.033, "nearest_atoms": ["Zn 0.00 0.00 0.00", "O -1.24 1.06 1.16", "O -1.24 -1.05 -1.17", "O 1.04 -1.25 1.41", "O 1.05 1.26 -1.42", "O 1.70 -1.72 -1.42", "O 1.70 1.73 1.41"], "next_state_found": {"method": "HSE06", "higher_by_eV": {"HSE06": 0.27}, "net_spin_μB": 2, "structure": "One Zn lies 0.50 Å from a 6-fold site of Y, with 4 O at 1.98 to 2.31 Å. Its largest moments, in μB, are 0.83 on O and 0.81 on O."}}, {"method": "HSE06", "charge": 0, "stable_for_fermi_levels_eV": [0.82, 1.07], "net_spin_μB": 1, "structure": "One Zn lies on a 6-fold site of Y, with 5 O at 2.00 to 2.48 Å. Its largest moments, in μB, are 0.83 on O.", "energy_eV": {"HSE06": 540.746}, "of_which_Kumagai_Oba_correction_eV": 0, "nearest_atoms": ["Zn 0.00 0.00 0.00", "O -1.40 -0.95 -1.08", "O -1.30 1.13 1.22", "O 0.96 1.44 -1.37", "O 0.96 -1.18 1.60", "O 1.51 -1.49 -1.29", "O 1.63 1.82 1.48"], "next_state_found": {"method": "HSE06", "higher_by_eV": {"HSE06": 0.15}, "net_spin_μB": 1, "structure": "One Zn lies 0.35 Å from a 6-fold site of Y, with 5 O at 2.01 to 2.49 Å. Its largest moments, in μB, are 0.80 on O."}}, {"method": "HSE06", "charge": -1, "stable_for_fermi_levels_eV": [1.07, 5.34], "net_spin_μB": 0, "structure": "One Zn lies on a 6-fold site of Y, with 6 O at 2.25 to 2.28 Å.", "energy_eV": {"HSE06": 541.814}, "of_which_Kumagai_Oba_correction_eV": 0.2, "nearest_atoms": ["Zn 0.00 0.00 0.00", "O -1.02 -1.47 -1.36", "O 1.37 1.02 -1.46", "O 1.47 -1.37 1.03", "O -1.49 1.39 -1.01", "O 1.01 1.49 1.40", "O -1.39 -1.01 1.50"]}, {"method": "HSE06", "charge": -2, "stable_for_fermi_levels_eV": null, "net_spin_μB": 1, "structure": "One Zn lies between the sites, with 3 O at 2.00 to 2.07 Å. A 6-fold site of Y is empty, 1.05 Å from the Zn. Its largest moments, in μB, are 0.34 on Zn.", "energy_eV": {"HSE06": 547.363}, "of_which_Kumagai_Oba_correction_eV": 0.592}, {"method": "HSE06", "charge": -3, "stable_for_fermi_levels_eV": [5.34, 5.66], "net_spin_μB": 0, "structure": "One Zn lies between the sites, with 2 O at 2.05 to 2.08 Å and 2 Y at 2.91 to 2.92 Å. A 6-fold site of Y is empty, 1.30 Å from the Zn.", "energy_eV": {"HSE06": 552.497}, "of_which_Kumagai_Oba_correction_eV": 1.22, "nearest_atoms": ["Zn 0.47 0.35 0.28", "O 1.21 0.69 -1.61", "O 1.18 -1.51 0.89", "O -1.88 1.31 -1.67", "O -1.90 -2.01 1.14", "O -1.50 -1.90 -2.15", "O -1.65 1.26 1.72", "Y 2.47 2.28 -0.58", "Y 2.46 -0.27 2.33", "Y -0.05 2.57 2.28"], "next_state_found": {"method": "HSE06", "higher_by_eV": {"HSE06": 0.11}, "net_spin_μB": 0, "structure": "One Zn lies between the sites, with 3 O at 2.44 to 2.45 Å and 3 Y at 3.05 Å. A 6-fold site of Y is empty, 1.19 Å from the Zn."}}, {"method": "HSE06", "charge": -4, "stable_for_fermi_levels_eV": null, "net_spin_μB": 1, "structure": "One Zn lies between the sites, with 2 O at 2.06 to 2.07 Å and 2 Y at 2.93 to 2.94 Å. A 6-fold site of Y is empty, 1.27 Å from the Zn. No atom near it has a moment of 0.1 μB.", "energy_eV": {"HSE06": 558.64}, "of_which_Kumagai_Oba_correction_eV": 2.004}, {"method": "HSE06", "charge": -5, "stable_for_fermi_levels_eV": null, "net_spin_μB": 0, "structure": "One Zn lies between the sites, with 2 O at 2.06 to 2.07 Å and 2 Y at 2.94 to 2.96 Å. A 6-fold site of Y is empty, 1.25 Å from the Zn.", "energy_eV": {"HSE06": 565.142}, "of_which_Kumagai_Oba_correction_eV": 3.006}], "search": {"charges_tried": [-5, -4, -3, -2, -1, 0, 1, 2], "r2SCAN_relaxations_in_the_small_cell": 448, "r2SCAN_relaxations_in_the_main_cell": 53, "HSE06_relaxations": 37}, "host_crystal": {"lattice": "relaxed in r²SCAN", "primitive_cell_Å": ["5.3046 5.3046 5.3046", "5.3046 -5.3046 -5.3046", "-5.3046 5.3046 -5.3046"], "atoms_Å": ["Y 0.0000 0.0000 0.0000", "Y 0.0000 5.3046 0.0000", "Y 0.0000 0.0000 -5.3046", "Y 5.3046 0.0000 0.0000", "Y -2.3069 5.3046 -2.6523", "Y 7.6115 0.0000 -2.6523", "Y 2.3069 0.0000 -2.6523", "Y 2.9977 5.3046 -2.6523", "Y 2.6523 2.9977 0.0000", "Y 2.6523 2.3069 -5.3046", "Y 7.9569 2.3069 0.0000", "Y -2.6523 2.9977 -5.3046", "Y 0.0000 2.6523 -7.6115", "Y 5.3046 2.6523 2.3069", "Y 5.3046 2.6523 -2.9977", "Y 0.0000 2.6523 -2.3069", "O 1.0434 1.4936 -3.9266", "O 4.2612 3.8110 -1.3780", "O -1.0434 3.8110 -3.9266", "O 6.3480 1.4936 -1.3780", "O 1.0434 9.1156 -1.3780", "O 4.2612 -3.8110 -3.9266", "O -1.0434 6.7981 -1.3780", "O 6.3480 -1.4936 -3.9266", "O 1.3780 6.3480 -3.8110", "O 3.9266 -1.0434 -1.4936", "O 1.3780 4.2612 -1.4936", "O 3.9266 1.0434 -3.8110", "O 3.9266 6.3480 3.8110", "O 1.3780 -1.0434 -9.1156", "O 3.9266 4.2612 1.4936", "O 1.3780 1.0434 -6.7981", "O 1.4936 6.6826 1.0434", "O 3.8110 -1.3780 -6.3480", "O 3.8110 6.6826 -1.0434", "O 1.4936 -1.3780 -4.2612", "O 3.8110 3.9266 -4.2612", "O 1.4936 1.3780 -1.0434", "O 1.4936 3.9266 -6.3480", "O 3.8110 1.3780 1.0434"], "static_permittivity_in_r2SCAN_xx_yy_zz": [12.8, 12.8, 12.8], "supercells": {"small": {"atoms": 80, "nearest_image_Å": 10.6}, "main": {"atoms": 160, "nearest_image_Å": 15, "matrix": [[-1, 1, 0], [0, -1, 1], [1, 2, 1]], "k_point": [-0.02, -0.23, -0.25]}, "large": {"atoms": 320, "nearest_image_Å": 18.4}}}, "notes_on_the_results": {"notes_with_values_in_HSE06_unless_they_name_another_method": ["Zn_Y(+2) has another spin within 0.1 eV, so its spin is undecided.", "Zn_Y(-3) has more electrons than such parts usually hold, near the conduction band, so some may be the host's own.", "Zn_Y(+1) has a state in which atoms of the host have joined or left their sites to take the further holes, which isn't counted. It would lie under the less positive charges for a Fermi level below 1.16 eV. The state that is given lies 0.44 eV above it.", "Zn_Y(+2) has a state in which atoms of the host have joined or left their sites to take the further holes, which isn't counted. It would lie under the less positive charges for a Fermi level below 0.92 eV. The state that is given lies 0.82 eV above it.", "In HSE06 the host traps a hole by itself, 0.13 eV from the band's edge, so a further one that a defect holds no more than 0.05 eV deeper isn't counted."]}, "run_times": ["search of many r²SCAN relaxations, four at a time, in the small cell, 8 runs (80 atoms): 852 to 2,248 s each on 16 vCPUs (AMD EPYC, Intel Xeon).", "r²SCAN relaxation, in the main cell, 54 runs: 56 to 704 s each on 8 vCPUs (AMD EPYC, Intel Xeon).", "HSE06 band edges, in the primitive cell (40 atoms): 18 s on 32 vCPUs (AMD EPYC).", "r²SCAN band edges, in the primitive cell, 2 runs (40 atoms): 7 to 10 s each on 32 vCPUs (AMD EPYC).", "HSE06 relaxation, in the main cell, 38 runs: 6 to 49 s each on one H100.", "r²SCAN relaxation, in the large cell, 8 runs: 5 to 15 s each on one H100.", "PBE0 relaxation, in the main cell, 8 runs: 6 to 15 s each on one H100.", "PBE0 band edges, in the primitive cell (40 atoms): 13 s on 32 vCPUs (AMD EPYC)."]}